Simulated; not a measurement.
{"formula": "Y2Se3", "space_group": "C2/c", "property": "electric field gradients and quadrupole couplings", "method": {"name": "r²SCAN+rVV10", "program": "dft", "known_error": "In our tests on 74 crystals, 83 quadrupole couplings of various elements lay typically 10% from the measured ones, and within 25% four times in five, though small ones can be far off."}, "notes": ["The gradients are for atoms at rest. Vzz is the tensor's principal value of largest size. A site's number counts its element's sites in the structure's order.", "The remaining notes are on the crystal's structure and ground state.", "The gap in r²SCAN+rVV10 is typically 20 to 30% too narrow, by our tests."], "caution": "Some of these results are doubtful; see the notes after them.", "structure": {"cell": {"a": 7.128, "b": 12.077, "c": 7.018, "beta": 109.61}, "sites": [["Y", "4e", 0, 0.2429, 0.25], ["Y", "4e", 0, 0.5864, 0.25], ["Se", "4c", 0.25, 0.25, 0], ["Se", "8f", 0.2352, 0.4133, 0.4979]], "relaxed_in": "r²SCAN+rVV10", "starting_structure": "a calculated one from the Alexandria database"}, "values": {"sites": {"Y1": {"Vzz_1e21_V_per_m2": 2.76, "asymmetry": 0.3}, "Y2": {"Vzz_1e21_V_per_m2": -4.56, "asymmetry": 0.01}, "Se1": {"Vzz_1e21_V_per_m2": -7.91, "asymmetry": 0.39, "Vzz_axis": "at 86° to its shortest bond (to Y)"}, "Se2": {"Vzz_1e21_V_per_m2": 3.0, "asymmetry": 0.89, "Vzz_axis": "towards a neighbouring Y"}}}, "ground_state": {"method": "r²SCAN+rVV10", "program": "dft", "energy_above_hull_meV_per_atom": 24, "magnetic_order": "none"}, "notes_on_the_results": {"notes": ["By Löwdin's projections, Se1's p orbital along the axis of Vzz holds 1.67 electrons, and the two across it 1.56 each on average; Se2's p orbital along the axis of Vzz holds 1.56 electrons, and the two across it 1.59 each on average. These counts move charge from anions to cations, so they compare only between sites with like neighbours, and to about 0.03 electron. In our tests an imbalance of under 0.2 electron followed the gradient poorly.", "Where the asymmetry is near 1, Vzz's sign and axis say little.", "The remaining notes are on the crystal's structure and ground state.", "The crystal lies 24 meV per atom above another structure of this formula, one from the Materials Project in space group Fddd."]}, "run_times": {"this_property": ["r²SCAN+rVV10 single point with electric field gradients (10 atoms, 135 k-points): 11 s on 16 vCPUs (AMD EPYC).", "r²SCAN+rVV10 single point (10 atoms, 135 k-points): 12 s on 16 vCPUs (AMD EPYC).", "Together these used 6.1 vCPU-minutes."]}}